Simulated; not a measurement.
{"formula": "Ba2BiSbO6", "space_group": "C2/m", "property": "point defect", "of": {"defect": "Co on Sb's site"}, "method": {"name": "r²SCAN supercell at one k-point, searched from several starting structures in PBEsol, relaxed in VASP, given its energies by single points in our DFT code, corrected for its size, and set against HSE06's band edges", "program": "VASP 6.6.1 for the supercells' structures, with our DFT code for their energies, our DFT code for the band edges and the permittivity, and pydefect 0.10.1 for the correction", "known_error": "Twenty-nine levels of Ti to Cu, nearly all in tetrahedral semiconductors, were 0.2 eV from measured ones on average, but both in gaps of over 3.5 eV were 0.8 too high; formation energies were 0.5 eV off for Schottky and Frenkel pairs, nearly all in halides, and a like calculation of neutral oxygen vacancies was 0.8 eV off. All those tests but the oxygen vacancies' had VASP's energies for the supercells, and not our DFT code's. The cells weren't relaxed again in our DFT code, which would usually change the energies only slightly. A capture's relaxation and emission peak are more sensitive to that."}, "notes": ["Charges from +2 to −4 were calculated, in a supercell of 60 atoms whose images lie 10.5 Å apart. There, at one mean-value k-point, away from Γ, VASP relaxed 33 defect structures with PBEsol, and then, with r²SCAN, the best at each charge that the defect held. A relaxation stops, often at its first step in the second functional, once it is predicted to gain under 4 meV more in the first or 8 meV in the second, and that gain is counted. One that runs out of steps may have up to 50 meV left. The size correction (after Kumagai and Oba) uses a static permittivity of 28 to 32 by axis.", "Only the nearest neighbours are listed, so longer bonds may be left out. In such a compound of Bi, HSE06's gap may be too wide as well as too narrow, and the levels' depths err with it. The edges' error also passes into the formation energies of charged states, and of those with a shallow or localised carrier.", "The remaining notes are on the crystal's structure and ground state.", "With spin–orbit coupling a gap in r²SCAN is usually too narrow, so it needn't be nearer the real one than the gap without."], "caution": "Some of these results are doubtful; see the notes after them.", "structure": {"cell": {"a": 10.465, "b": 6.041, "c": 6.094, "beta": 125.32}, "sites": [["Ba", "4i", 0.2489, 0, 0.7459], ["Bi", "2a", 0, 0, 0], ["Sb", "2d", 0, 0.5, 0.5], ["O", "4i", 0.2692, 0, 0.2141], ["O", "8j", 0.0294, 0.2666, 0.2999]], "relaxed_in": "r²SCAN", "starting_structure": "a measured one from the Crystallography Open Database"}, "values": {"host_band_gap_eV": 2.81, "stable_charges": [0, -1, -2, -3], "further_charges_may_be_stable": true, "transition_levels": [{"charges": "0/-1", "above_valence_band_eV": 0.8, "below_conduction_band_eV": 2.01}, {"charges": "-1/-2", "above_valence_band_eV": 1.23, "below_conduction_band_eV": 1.58}, {"charges": "-2/-3", "above_valence_band_eV": 1.55, "below_conduction_band_eV": 1.26}], "formation_energy_with_fermi_level_at_valence_band_top_eV": {"0": 1.04, "-1": 1.84, "-2": 3.07, "-3": 4.62, "-4": 8.06}, "formation_energy_with_fermi_level_in_mid_gap_eV": 0.26, "growth_for_these_energies": {"favours_the_defect": "most", "chemical_potentials_from_elements_at_0_K_eV": {"Co": -2.27, "Sb": -4.4}, "in_equilibrium_with": ["solid BaBiO₃ from the Materials Project", "solid BaCoO₃ from the Materials Project"]}, "unpaired_electrons": {"0": 2, "-1": 1, "-2": null, "-3": 3}, "capture_of_a_carrier": {"charge_before": -1, "captures": "electron", "zero_phonon_line_eV": 1.58, "relaxation_energy_eV": 0.47, "mean_phonon_energy_meV": 57, "huang_rhys_factor": null, "classical_barrier_to_nonradiative_capture_eV": null, "emission_peak_if_radiative_eV": 1.1, "emission_width_at_300_K_eV": 0.43}}, "ground_state": {"method": "r²SCAN", "program": "our DFT code", "energy_above_hull_meV_per_atom": 0, "magnetic_order": "none"}, "notes_on_the_results": {"notes": ["Aligned by the mean electrostatic potential, HSE06's valence-band top lies 0.41 eV below r²SCAN's, and its conduction-band bottom 0.14 eV above r²SCAN's, whose gap is 2.25 eV with the supercell's settings. These values leave out spin–orbit coupling, which narrows the ground state's gap by 0.26 eV. Unless it is said below, a deep level stays put while those edges move, so its depth changes by that edge's shift.", "The formation energies and levels are from single points in our DFT code with r²SCAN, at the same k-point, on the structures that VASP relaxed: the perfect cell's and the defect's at charges of +2, +1, 0, −1, −2, −3 and −4, and also as the trapped hole distorts it. The elements' energies are our DFT code's too, as the chemical potentials are. The structures, the spins, the orbitals that decide which states count and the relaxation that follows a capture are VASP's. So are r²SCAN's own gap and band edges above.", "At a charge of +2 the hole has a wide orbital made of the band's own states, so that hole's energy is counted from the valence-band top, and moves with it from r²SCAN to HSE06.", "At a charge of −2, it has 6 O at 2.01 Å, where Sb had 6 O at 2.00 Å. At a charge of −3, with three unpaired electrons and 88% of the atoms' spin on one Co, it has 6 O at 2.13 Å, where Sb had 6 O at 2.00 Å. At a charge of −1, with one unpaired electron and 79% of the atoms' spin on one Co, it has 6 O at 1.98 Å, where Sb had 6 O at 2.00 Å. At a charge of 0, with two unpaired electrons and 71% of the atoms' spin on one Co, it has 6 O at 1.85 to 2.05 Å, where Sb had 6 O at 2.00 Å. At a charge of +2, with four unpaired electrons and 68% of the atoms' spin on one Co, it has 5 O at 1.83 to 2.03 Å, where Sb had 6 O at 2.00 Å (of which 1 O is now 2.43 Å away).", "At a charge of −1 the defect can capture an electron from the conduction-band bottom, which frees 1.58 eV. The atoms then move, by 1.2 amu^½ Å in mass-weighted distance, and give 0.47 eV to phonons, so the emission peaks at 1.10 eV. Of that relaxation, 0.34 eV is the correction for the cell's size, mostly for the ions' polarisation beyond it. The motion and its forces are only those within the cell. By the forces that set off that motion, the phonons' mean energy is 57 meV. That makes the band 0.39 eV wide at half its height in the cold, and 0.43 eV at 300 K. The classical barrier to capture and the Huang–Rhys factor are too sensitive to the small forces that were left on the initial structure to be given. Any error in HSE06's gap passes into these energies. Stiff modes rule the phonons' mean energy, so a Huang–Rhys factor made from it would be a lower bound. This isn't the light of a transition within Co's own d or f shells, which wasn't calculated. In our tests in GaN, this method's emission peaks were 0.15 to 0.9 eV too low.", "Where Co has a partly filled d or f shell, its levels are less sure, since r²SCAN misplaces such a shell. The spin isn't settled, since with four unpaired electrons the charge of −2 lies only about 0.05 eV higher than with none.", "The energy at a charge of +2 turns on whether one of its orbitals shifts with a band edge from r²SCAN to HSE06, so neither that nor its levels are settled. Whether a charge more positive than 0 is stable isn't known, since that turns on an energy that this method can't give.", "These numbers aren't settled, and are only for information. With the Fermi level at the valence-band top, the formation energy came out at 0.70 eV at a charge of +2 and 1.59 eV at +1. Counted from the valence-band top, the runs put the level (+2/0) at 0.17 eV.", "O₂ is taken as no richer than at 1000 K and 1 bar, and all else is at 0 K. With the Fermi level less than 1.27 eV below the conduction-band bottom its energy is below zero, so it would form until it had pushed the Fermi level back.", "The remaining notes are on the crystal's structure and ground state.", "Without spin–orbit coupling, a wide gap in r²SCAN of an oxide of Bi is typically within about 10% of the measured edge of absorption."]}, "run_times": {"this_property": ["Our DFT code, r²SCAN single point, 10 runs: from 8 s (10 atoms, 4×4×4 k-mesh) to 65 s (60 atoms, 1 k-point, spin-polarised, charged cell) on 4 vCPUs, summing to 6.9 min.", "Our DFT code, HSE06 single point with band energies (10 atoms, 4×4×4 k-mesh, bands at 3 k-points): 40 s on 16 vCPUs (AMD EPYC).", "Our DFT code, r²SCAN single point with band energies, 2 runs (10 atoms, 5×5×5 k-mesh): 10 s (bands at 4 k-points) and 14 s (bands at 16 k-points) on 4 vCPUs.", "Our DFT code, r²SCAN DFPT Γ-point phonons, permittivity and Born charges with their ground state (10 atoms, 4×4×4 k-mesh, further k-points of its own for the field's response): 22 s on 16 vCPUs (AMD EPYC).", "pydefect, finite-size charge corrections, 47 runs: 2 to 4 s each on 4 vCPUs, summing to 1.8 min.", "Its runs, timed or not, include those on the perfect crystal, and any on an element, but not those behind its hull of competing phases."]}}